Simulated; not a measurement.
{"formula": "NaSrAuSe2", "space_group": "P2/c", "property": "Bader charges", "method": {"name": "r²SCAN+rVV10, with Bader's analysis of the density", "program": "our DFT code", "known_error": "In our tests on over 100 crystals, our DFT code's and VASP's mean charges of an element differed by 0.01 e in the median, and by about 0.3 e at most, in perchlorates, where our DFT code's match a calculation with all the electrons."}, "notes": ["A Bader charge is not an oxidation state: in a salt it's usually smaller, and in an alloy it also counts how the atoms share the space.", "Our own script averages the atoms' charges, and gives any maximum of the density on a bond between two like atoms of a non-metal or metalloid to those atoms.", "The values leave out spin–orbit coupling.", "The remaining notes are on the crystal's structure and ground state.", "The gap in r²SCAN+rVV10 is typically 20 to 30% too narrow, by our tests.", "With spin–orbit coupling a gap in r²SCAN+rVV10 is usually too narrow, so it needn't be nearer the real one than the gap without."], "structure": {"cell": {"a": 7.238, "b": 4.809, "c": 7.946, "beta": 103.19}, "sites": [["Na", "2e", 0, 0.4721, 0.25], ["Sr", "2f", 0.5, 0.7992, 0.25], ["Au", "2a", 0, 0, 0], ["Se", "4g", 0.2807, 0.2903, 0.0393]], "relaxed_in": "r²SCAN+rVV10", "starting_structure": "a calculated one from the Alexandria database"}, "values": {"mean_charges_e": {"Na": 0.85, "Sr": 1.53, "Au": -0.26, "Se": -1.06}, "mean_basin_volumes_Å3": {"Na": 9.3, "Sr": 19.9, "Au": 31.5, "Se": 37.0}}, "ground_state": {"method": "r²SCAN+rVV10", "program": "our DFT code", "energy_above_hull_meV_per_atom": 30, "magnetic_order": "none"}, "run_times": {"this_property": ["Our DFT code, r²SCAN+rVV10 single point with Bader charges (10 atoms, 150 k-points): 14 s on 16 vCPUs (Intel Xeon)."]}}